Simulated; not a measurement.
{"material": "amorphous Hf₀.₉Zn₀.₁O₁.₆₃N₀.₁₈ on GaN", "family": "amorphous insulators on GaN and silicon carbide", "design": {"channel": "GaN", "host": "Hf", "guest": "Zn", "share": 0.1, "nitrogen": 0.1}, "what": "one cell of amorphous Hf₀.₉Zn₀.₁O₁.₆₃N₀.₁₈", "formula": "Hf33Zn4N6O61", "method": "Quenched from the melt with the learned potential PET-MAD, which also gave the vibrations, and relaxed with its cell in r²SCAN (our DFT code). The gap with vibrations is from one snapshot, so its difference from the gap at rest is noisy. A gap is at Γ. It passes over one filled level for every 20 anions, and up to as many empty ones that are spread over fewer than ten atoms. The optical permittivity is from r²SCAN in VASP.", "check_against_measurements": {"summary": "Barriers for holes were compared with 18 photoemission values from three groups, mostly of simple oxides on GaN. A change of insulator within one group's values was 0.63 eV off, against 1.03 eV for predicting no change, but among the metal oxides alone it was hardly better than predicting no change. Barriers for electrons failed the same check (1.6 eV off, no better than no change), and oxynitrides, the interface's own dipole and the other properties are unchecked.", "properties": {"barrier for holes": {"bar": "missed, with an error in a change of 0.63 eV, where 0.5 was allowed and predicting no change gives 1.03", "least_change_taken_as_resolved": "0.65 eV"}}, "failed": {"barrier for electrons": "an error in a change of 1.63 eV, against a bar of 0.50 and 1.60 for predicting no change"}}, "known_limit": "Against 12 measured cases on GaN and SiC, ten of this method's conduction edges were within about 0.8 eV, as often high as low. MgO's was about 3 eV too low, and that of an oxide of Al and Ti 1.5 eV too high. So a change in the barrier for electrons between insulators was no better than predicting none.", "caveats": ["By our own rule, a cell is partly crystallised if its cations' strongest Bragg peak is over half a perfect crystal's. Glassy ones have 0.15 to 0.4 of it, and some lie between.", "The hybrid's gaps of these glasses can miss those of real films by about 2 eV either way. Silica's is 9.9 eV against a measured 8.9 (Afanas'ev and Stesmans, 2000), and MgO's barriers on GaN are 2.3 eV for holes and 0.1 for electrons, against a measured 1.2 and 2.8 (Supardan and colleagues, 2019)."], "quench_ps": 13.8, "partly_crystallised": true, "density_g_cm3": 8.971, "optical_permittivity_zz": 4.399, "gap_ev": {"r2scan": 4.091, "hse06": 5.058, "dielectric_dependent_pbe0": 5.606, "dielectric_dependent_pbe0_with_vibrations": 5.29}, "cations": {"Hf": {"anions_around": 6.394, "median_bond_angstrom": 2.117}, "Zn": {"anions_around": 3.75, "median_bond_angstrom": 2.008}}, "largest_force_left_ev_angstrom": 0.059, "structure_from_learned_potential": {"lattice_angstrom": [[11.032, 0.0, 0.0], [0.0, 11.032, 0.0], [0.0, 0.0, 11.032]], "sites_fractional": [["O", 0.3001, 0.5952, 0.2053], ["O", 0.8278, 0.1503, 0.1143], ["O", 0.8916, 0.5742, 0.8645], ["O", 0.1213, 0.6633, 0.8389], ["O", 0.6037, 0.7512, 0.1448], ["O", 0.491, 0.582, 0.3579], ["Zn", 0.1118, 0.8517, 0.841], ["Zn", 0.7228, 0.547, 0.0065], ["Hf", 0.5698, 0.8349, 0.9691], ["O", 0.0512, 0.0641, 0.0014], ["Hf", 0.8909, 0.9852, 0.9954], ["O", 0.6767, 0.3989, 0.4446], ["N", 0.9433, 0.8218, 0.9129], ["Hf", 0.8248, 0.4439, 0.7428], ["Hf", 0.6984, 0.0748, 0.7315], ["O", 0.9245, 0.2418, 0.4559], ["Hf", 0.6741, 0.066, 0.2095], ["O", 0.7438, 0.3919, 0.9178], ["O", 0.672, 0.6973, 0.9066], ["O", 0.3554, 0.6937, 0.7626], ["Hf", 0.6433, 0.3652, 0.2588], ["Hf", 0.4169, 0.2113, 0.1692], ["Hf", 0.0708, 0.7473, 0.5486], ["O", 0.738, 0.1954, 0.3248], ["O", 0.7522, 0.2826, 0.689], ["O", 0.2202, 0.386, 0.6385], ["Hf", 0.1761, 0.4508, 0.203], ["O", 0.1585, 0.7671, 0.3781], ["O", 0.3613, 0.2331, 0.8243], ["N", 0.203, 0.6084, 0.5579], ["Hf", 0.8002, 0.8791, 0.5514], ["O", 0.3432, 0.4758, 0.8509], ["O", 0.8318, 0.065, 0.5778], ["O", 0.4042, 0.7519, 0.5146], ["Zn", 0.4051, 0.3932, 0.4561], ["O", 0.1653, 0.4929, 0.0042], ["Hf", 0.3953, 0.0563, 0.8851], ["N", 0.5977, 0.2225, 0.124], ["O", 0.4835, 0.8988, 0.8151], ["Hf", 0.332, 0.534, 0.6712], ["O", 0.5927, 0.4889, 0.1306], ["O", 0.065, 0.1232, 0.6833], ["O", 0.297, 0.1531, 0.0318], ["Hf", 0.0349, 0.8875, 0.3007], ["Hf", 0.2382, 0.2035, 0.6821], ["Hf", 0.7389, 0.2326, 0.5155], ["Hf", 0.018, 0.0917, 0.5141], ["O", 0.0427, 0.5734, 0.1756], ["O", 0.1745, 0.8461, 0.6667], ["O", 0.6978, 0.9153, 0.3263], ["Hf", 0.8175, 0.7426, 0.7983], ["O", 0.2517, 0.4584, 0.3819], ["Hf", 0.2733, 0.632, 0.924], ["Hf", 0.3015, 0.856, 0.0949], ["O", 0.3189, 0.036, 0.7193], ["N", 0.732, 0.8944, 0.7252], ["O", 0.0308, 0.4062, 0.3384], ["O", 0.9189, 0.7449, 0.3109], ["O", 0.4204, 0.9689, 0.5128], ["O", 0.7307, 0.5676, 0.6534], ["O", 0.6468, 0.7748, 0.5008], ["O", 0.0242, 0.09, 0.2953], ["Hf", 0.302, 0.6527, 0.3936], ["Hf", 0.0918, 0.4547, 0.5189], ["O", 0.1837, 0.9423, 0.1991], ["O", 0.1706, 0.7361, 0.0515], ["O", 0.5047, 0.0491, 0.2985], ["Zn", 0.9906, 0.1726, 0.8344], ["O", 0.1283, 0.2726, 0.8457], ["Hf", 0.9279, 0.255, 0.2687], ["Hf", 0.7741, 0.7838, 0.2052], ["O", 0.8221, 0.4002, 0.2214], ["O", 0.7325, 0.6136, 0.3336], ["O", 0.4528, 0.9646, 0.0514], ["O", 0.3882, 0.2496, 0.5609], ["O", 0.2811, 0.1559, 0.277], ["O", 0.9066, 0.9118, 0.1669], ["Hf", 0.0104, 0.6441, 0.9969], ["O", 0.4018, 0.7958, 0.2714], ["N", 0.9853, 0.9127, 0.4769], ["Hf", 0.1457, 0.1163, 0.1451], ["O", 0.4792, 0.5052, 0.5761], ["Hf", 0.3764, 0.1281, 0.4363], ["O", 0.2574, 0.921, 0.9269], ["O", 0.0787, 0.2869, 0.1498], ["O", 0.6123, 0.1204, 0.5708], ["O", 0.2021, 0.1234, 0.5025], ["O", 0.4769, 0.2963, 0.327], ["Hf", 0.4814, 0.6225, 0.1807], ["Hf", 0.6353, 0.583, 0.4939], ["Hf", 0.3577, 0.8589, 0.6682], ["Hf", 0.5157, 0.8695, 0.3955], ["O", 0.841, 0.6449, 0.1006], ["Hf", 0.9093, 0.5581, 0.301], ["O", 0.9058, 0.7518, 0.6353], ["O", 0.4179, 0.7179, 0.0167], ["O", 0.5846, 0.1261, 0.872], ["O", 0.705, 0.94, 0.0578], ["O", 0.9796, 0.5915, 0.469], ["Hf", 0.7139, 0.2237, 0.9708], ["O", 0.9707, 0.4183, 0.649], ["Hf", 0.2612, 0.3354, 0.9407], ["N", 0.8308, 0.1157, 0.867], ["O", 0.3306, 0.3637, 0.1197]]}, "structure_after_r2scan": {"lattice_angstrom": [[10.97, -0.262, -0.154], [-0.262, 11.15, 0.017], [-0.154, 0.017, 10.921]], "sites_fractional": [["O", 0.2909, 0.607, 0.207], ["O", 0.8287, 0.1469, 0.1154], ["O", 0.8801, 0.5773, 0.8682], ["O", 0.1078, 0.6672, 0.835], ["O", 0.5986, 0.7453, 0.1544], ["O", 0.4861, 0.5825, 0.3583], ["Zn", 0.11, 0.8581, 0.8409], ["Zn", 0.7136, 0.5451, 0.0034], ["Hf", 0.5627, 0.8297, 0.9733], ["O", 0.0544, 0.0657, 0.0035], ["Hf", 0.8929, 0.9843, 0.9914], ["O", 0.6869, 0.3941, 0.4652], ["N", 0.9343, 0.8242, 0.9047], ["Hf", 0.8201, 0.4443, 0.7458], ["Hf", 0.6946, 0.0635, 0.724], ["O", 0.9407, 0.2473, 0.4564], ["Hf", 0.6662, 0.0712, 0.2103], ["O", 0.74, 0.3896, 0.9184], ["O", 0.6625, 0.6986, 0.9066], ["O", 0.3498, 0.6937, 0.7642], ["Hf", 0.6609, 0.3857, 0.2727], ["Hf", 0.421, 0.2413, 0.1724], ["Hf", 0.0685, 0.741, 0.5515], ["O", 0.7404, 0.2046, 0.3237], ["O", 0.7588, 0.2755, 0.6934], ["O", 0.2207, 0.3808, 0.6294], ["Hf", 0.1683, 0.46, 0.1975], ["O", 0.1547, 0.7622, 0.3797], ["O", 0.3627, 0.2382, 0.832], ["N", 0.199, 0.6047, 0.5589], ["Hf", 0.8066, 0.8779, 0.5317], ["O", 0.3343, 0.4796, 0.8506], ["O", 0.8355, 0.0623, 0.5683], ["O", 0.4097, 0.7489, 0.5222], ["Zn", 0.3968, 0.391, 0.455], ["O", 0.1605, 0.4912, 0.0036], ["Hf", 0.3986, 0.0622, 0.8941], ["N", 0.5922, 0.2133, 0.1129], ["O", 0.4852, 0.9013, 0.8197], ["Hf", 0.3318, 0.5342, 0.6713], ["O", 0.5843, 0.4832, 0.1288], ["O", 0.0723, 0.1196, 0.6827], ["O", 0.3009, 0.1633, 0.0381], ["Hf", 0.0397, 0.8834, 0.3036], ["Hf", 0.248, 0.2031, 0.6811], ["Hf", 0.7509, 0.2299, 0.517], ["Hf", 0.027, 0.0915, 0.5099], ["O", 0.0395, 0.5851, 0.1703], ["O", 0.1763, 0.8447, 0.669], ["O", 0.7124, 0.9221, 0.3312], ["Hf", 0.8002, 0.739, 0.783], ["O", 0.2498, 0.4595, 0.3796], ["Hf", 0.2601, 0.6325, 0.9206], ["Hf", 0.3037, 0.8545, 0.1034], ["O", 0.3271, 0.0391, 0.7237], ["N", 0.7239, 0.8864, 0.703], ["O", 0.027, 0.4142, 0.3282], ["O", 0.8989, 0.7475, 0.3256], ["O", 0.4174, 0.9625, 0.5172], ["O", 0.7257, 0.5736, 0.665], ["O", 0.6546, 0.7588, 0.4806], ["O", 0.0274, 0.0891, 0.2964], ["Hf", 0.3003, 0.6536, 0.3972], ["Hf", 0.0832, 0.4494, 0.5169], ["O", 0.1894, 0.9433, 0.2041], ["O", 0.167, 0.7409, 0.0462], ["O", 0.5145, 0.0428, 0.315], ["Zn", 0.9877, 0.1724, 0.8262], ["O", 0.1253, 0.2773, 0.8419], ["Hf", 0.9319, 0.2531, 0.2633], ["Hf", 0.7723, 0.7947, 0.2002], ["O", 0.8294, 0.3951, 0.2052], ["O", 0.7221, 0.565, 0.3279], ["O", 0.4592, 0.9603, 0.0582], ["O", 0.3981, 0.2518, 0.5655], ["O", 0.2986, 0.1577, 0.2799], ["O", 0.9227, 0.8995, 0.1578], ["Hf", 0.9973, 0.6605, 0.9935], ["O", 0.4003, 0.7993, 0.2772], ["N", 0.9949, 0.9123, 0.4786], ["Hf", 0.1535, 0.1151, 0.1516], ["O", 0.4776, 0.5046, 0.5779], ["Hf", 0.3937, 0.1251, 0.4438], ["O", 0.2587, 0.9282, 0.9333], ["O", 0.0873, 0.2836, 0.1517], ["O", 0.6126, 0.1182, 0.56], ["O", 0.2127, 0.1179, 0.5023], ["O", 0.4923, 0.3064, 0.3329], ["Hf", 0.4748, 0.6116, 0.1791], ["Hf", 0.6327, 0.5749, 0.4968], ["Hf", 0.3593, 0.8609, 0.673], ["Hf", 0.5181, 0.8686, 0.4017], ["O", 0.8311, 0.6483, 0.1068], ["Hf", 0.9071, 0.5611, 0.292], ["O", 0.901, 0.7507, 0.6271], ["O", 0.4106, 0.7163, 0.0192], ["O", 0.5858, 0.122, 0.8634], ["O", 0.7084, 0.9335, 0.0641], ["O", 0.9758, 0.5861, 0.4654], ["Hf", 0.7146, 0.2202, 0.9673], ["O", 0.9672, 0.4283, 0.6547], ["Hf", 0.2575, 0.3385, 0.9428], ["N", 0.8283, 0.1093, 0.8634], ["O", 0.334, 0.3864, 0.1223]]}, "run_times": ["r²SCAN and HSE06 on the channel's crystal in our DFT code (4 atoms): 11 s on 16 vCPUs (Intel Xeon).", "melt, quench and vibrations of the glass with PET-MAD, 6 runs (104 atoms): 1,838 to 2,711 s each on 4 vCPUs (AMD EPYC).", "r²SCAN relaxation of the glass in our DFT code, 6 runs (104 atoms): 226 to 675 s each on 16 vCPUs (AMD EPYC, Intel Xeon).", "levels of the glass in our DFT code, once with HSE06 and twice with dielectric-dependent PBE0, 6 runs (104 atoms): 447 to 1,180 s each on 16 vCPUs (AMD EPYC, Intel Xeon).", "melt and quench of the insulator on the channel with PET-MAD, 10 runs (286 atoms): 739 to 1,872 s each on 16 vCPUs (AMD EPYC, Intel Xeon).", "r²SCAN relaxation of the stack in our DFT code, 10 runs (376 atoms): 419 to 1,129 s each on 16 vCPUs (AMD EPYC, Intel Xeon)."]}